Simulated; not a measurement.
{"material": "Sn(100) on B-ended TiB₂(0001) (aluminium diboride structure)", "family": "metal films on borides", "design": {"metal": "Sn(100)", "substrate": "TiB2(0001):B"}, "interface": "Sn(100) on B-ended TiB₂(0001) (aluminium diboride structure)", "metal_structure": "β-tin", "model": "A clean film on a clean face, at 0 K. It is strained to a common cell with at least six of its atoms to a layer, and never to a smaller one or a multiple of that, even where the two lattices match, so it usually meets the face at many different sites. The work of adhesion is the work to part them, or twice the metal's surface energy if that is less. The contact angle follows from it by the Young–Dupré equation.", "method": "r²SCAN+rVV10 with PAW at 450 eV, in the DFT code. The learned potential PET-MAD searched for the face's reconstruction and the film's placing, and DFT relaxed the lowest that it found, with the ceramic's lower half held and the film's outer layers rigid. There is no dipole correction. Each material's crystal and surface energy, and an insulator's band edges, were calculated once beforehand, and aren't among this design's timed runs.", "check_against_measurements": {"summary": "The work of adhesion was compared with published wetting, mostly read at second hand (Samsonov 1973, Passerone 2006 and 2007, and others). Nearly all is of liquid drops, whose works were divided by 0.78, the median ratio of the liquids' measured tensions to the calculated surface energies. On 18 pairs, changes were 1.21 J/m² off, against 1.36 for predicting none. All 18 were calculated to wet fully, though 13 were measured at over 90°, perhaps on oxidised faces. Each value is then twice the metal's surface energy, whatever the substrate. With one disputed pair, Cu on TiB₂, the method is no better than predicting no change. The height is unchecked. Those pairs are all on TiB₂, ZrB₂ and HfB₂, so the other borides are unchecked, as are films of Sb, Bi and compounds.", "properties": {"work of adhesion": {"bar": "missed, with an error in a change of 1.21 J/m² where at most 0.45 was allowed, and 55% of signs right where 80% were needed", "least_change_taken_as_resolved": "1.3 J/m²"}}}, "work_of_adhesion_J_per_m2": 1.19, "work_to_part_J_per_m2": 2.27, "work_to_part_before_sides_relax_J_per_m2": 2.53, "work_to_part_by_PET_MAD_J_per_m2": 1.35, "given_back_as_sides_relax_J_per_m2": {"film": 0.22, "ceramic": 0.03}, "contact_angle_degrees": 0, "metal_surface_energy_J_per_m2": 0.59, "ceramic_surface_energy_mean_of_both_faces_J_per_m2": 4.68, "first_layer_above_highest_ceramic_atom_angstrom": 2.35, "first_layer_to_nearest_ceramic_atom": {"Sn–Ti": {"least_angstrom": 4.08, "mean_angstrom": 4.16, "film_atoms": 10, "film_atoms_near_the_least": 10, "near_means_within_angstrom": 0.35}, "Sn–B": {"least_angstrom": 2.41, "mean_angstrom": 2.43, "film_atoms": 10, "film_atoms_near_the_least": 10, "near_means_within_angstrom": 0.35}}, "in_the_top_angstrom_of_a_cell_of_the_bare_face": "2 B", "area_angstrom2": 94.9, "film_principal_strains": [0.0303, -0.0044], "angle_as_laid_between_film_shortest_in_plane_bond_and_face_shortest_repeat_degrees": 14.6, "k_mesh": [4, 2, 1], "structure_relaxed_by_PET_MAD": {"cell_angstrom": [[-6.045, 0.0, 0.0], [0.0, -15.706, 0.0], [0.0, 0.0, 30.165]], "elements": ["Ti", "Ti", "Ti", "Ti", "Ti", "Ti", "Ti", "Ti", "Ti", "Ti", "Ti", "Ti", "B", "B", "B", "B", "B", "B", "B", "B", "B", "B", "B", "B", "B", "B", "B", "B", "B", "B", "B", "B", "B", "B", "B", "B", "Ti", "Ti", "Ti", "Ti", "Ti", "Ti", "Ti", "Ti", "Ti", "Ti", "Ti", "Ti", "B", "B", "B", "B", "B", "B", "B", "B", "B", "B", "B", "B", "B", "B", "B", "B", "B", "B", "B", "B", "B", "B", "B", "B", "Ti", "Ti", "Ti", "Ti", "Ti", "Ti", "Ti", "Ti", "Ti", "Ti", "Ti", "Ti", "B", "B", "B", "B", "B", "B", "B", "B", "B", "B", "B", "B", "B", "B", "B", "B", "B", "B", "B", "B", "B", "B", "B", "B", "Sn", "Sn", "Sn", "Sn", "Sn", "Sn", "Sn", "Sn", "Sn", "Sn", "Sn", "Sn", "Sn", "Sn", "Sn", "Sn", "Sn", "Sn", "Sn", "Sn", "Sn", "Sn", "Sn", "Sn", "Sn", "Sn", "Sn", "Sn", "Sn", "Sn", "Sn", "Sn", "Sn", "Sn", "Sn", "Sn", "Sn", "Sn", "Sn", "Sn"], "positions_angstrom": [[-4.534, -13.088, 5.5], [-1.511, -13.088, 5.5], [-3.022, -10.47, 5.5], [-4.534, -7.853, 5.5], [-6.045, -10.47, 5.5], [-1.511, -7.853, 5.5], [-3.022, -5.235, 5.5], [-4.534, -2.617, 5.5], [-6.045, -5.235, 5.5], [-1.511, -2.617, 5.5], [-3.022, -15.705, 5.5], [-6.045, -15.705, 5.5], [-4.534, -11.343, 7.03], [-1.511, -11.343, 7.03], [-3.022, -8.725, 7.03], [-4.534, -6.108, 7.03], [-6.045, -8.725, 7.03], [-1.511, -6.108, 7.03], [-3.022, -3.49, 7.03], [-4.534, -0.872, 7.03], [-6.045, -3.49, 7.03], [-1.511, -0.872, 7.03], [-3.022, -13.96, 7.03], [-6.045, -13.96, 7.03], [-3.022, -12.215, 7.03], [-6.045, -12.215, 7.03], [-1.511, -9.598, 7.03], [-3.022, -6.98, 7.03], [-4.534, -9.598, 7.03], [-6.045, -6.98, 7.03], [-1.511, -4.363, 7.03], [-3.022, -1.745, 7.03], [-4.534, -4.363, 7.03], [-6.045, -1.745, 7.03], [-1.511, -14.833, 7.03], [-4.534, -14.833, 7.03], [-4.534, -13.088, 8.648], [-1.511, -13.088, 8.648], [-3.022, -10.47, 8.648], [-4.534, -7.853, 8.648], [0.0, -10.47, 8.648], [-1.511, -7.853, 8.648], [-3.022, -5.235, 8.648], [-4.534, -2.618, 8.648], [0.0, -5.235, 8.648], [-1.511, -2.618, 8.648], [-3.022, -0.0, 8.648], [0.0, 0.0, 8.648], [-4.534, -11.342, 10.263], [-1.511, -11.342, 10.264], [-3.021, -8.725, 10.263], [-4.532, -6.107, 10.259], [0.001, -8.725, 10.262], [-1.509, -6.107, 10.258], [-3.022, -3.49, 10.258], [-4.533, -0.875, 10.259], [0.001, -3.49, 10.258], [-1.511, -0.875, 10.258], [-3.021, -13.962, 10.259], [0.001, -13.962, 10.258], [-3.022, -12.215, 10.263], [0.001, -12.215, 10.264], [-1.511, -9.598, 10.262], [-3.021, -6.978, 10.256], [-4.534, -9.598, 10.262], [0.002, -6.978, 10.256], [-1.51, -4.361, 10.257], [-3.022, -1.746, 10.258], [-4.533, -4.361, 10.256], [0.0, -1.746, 10.258], [-1.51, -14.834, 10.26], [-4.533, -14.834, 10.26], [-4.525, -13.09, 11.891], [-1.504, -13.089, 11.892], [-3.031, -10.468, 11.906], [-4.526, -7.851, 11.888], [-0.008, -10.47, 11.906], [-1.502, -7.85, 11.887], [-3.022, -5.231, 11.887], [-4.533, -2.617, 11.893], [0.003, -5.227, 11.89], [-1.511, -2.623, 11.893], [-3.021, -0.006, 11.892], [-0.001, -0.005, 11.889], [-4.542, -11.344, 13.443], [-1.52, -11.342, 13.45], [-3.018, -8.714, 13.452], [-4.527, -6.11, 13.434], [0.003, -8.717, 13.45], [-1.504, -6.108, 13.431], [-3.023, -3.489, 13.462], [-4.535, -0.869, 13.468], [0.003, -3.493, 13.455], [-1.511, -0.874, 13.455], [-3.015, -13.964, 13.432], [0.005, -13.963, 13.427], [-3.017, -12.22, 13.45], [0.007, -12.223, 13.456], [-1.52, -9.593, 13.447], [-3.014, -6.977, 13.428], [-4.544, -9.594, 13.455], [0.01, -6.975, 13.43], [-1.512, -4.367, 13.466], [-3.02, -1.742, 13.445], [-4.531, -4.364, 13.458], [-0.002, -1.748, 13.456], [-1.509, -14.834, 13.437], [-4.531, -14.836, 13.432], [-8.983, -2.344, 15.77], [-7.673, -5.605, 15.77], [-8.402, -8.786, 15.807], [-8.317, -11.891, 15.81], [-7.68, -14.978, 15.796], [-5.963, -2.663, 15.769], [-4.645, -5.775, 15.781], [-5.378, -8.879, 15.81], [-5.295, -11.979, 15.811], [-4.659, -15.149, 15.785], [-5.311, -0.837, 18.876], [-5.308, -3.979, 18.876], [-5.328, -7.117, 18.874], [-5.305, -10.264, 18.88], [-5.323, -13.403, 18.877], [-8.334, -1.094, 18.879], [-8.329, -4.237, 18.875], [-8.352, -7.376, 18.872], [-8.326, -10.514, 18.878], [-8.344, -13.661, 18.88], [-8.333, -2.136, 21.732], [-8.333, -5.277, 21.732], [-8.333, -8.418, 21.732], [-8.333, -11.56, 21.732], [-8.333, -14.701, 21.732], [-5.31, -2.922, 21.732], [-5.31, -6.063, 21.732], [-5.31, -9.204, 21.732], [-5.31, -12.345, 21.732], [-5.31, -15.486, 21.732], [-5.31, -0.566, 24.665], [-5.31, -3.707, 24.665], [-5.31, -6.848, 24.665], [-5.31, -9.989, 24.665], [-5.31, -13.13, 24.665], [-8.333, -1.351, 24.665], [-8.333, -4.492, 24.665], [-8.333, -7.633, 24.665], [-8.333, -10.774, 24.665], [-8.333, -13.915, 24.665]]}, "structure_relaxed_by_DFT": {"cell_angstrom": [[-6.045, 0.0, 0.0], [0.0, -15.706, 0.0], [0.0, 0.0, 30.165]], "elements": ["Ti", "Ti", "Ti", "Ti", "Ti", "Ti", "Ti", "Ti", "Ti", "Ti", "Ti", "Ti", "B", "B", "B", "B", "B", "B", "B", "B", "B", "B", "B", "B", "B", "B", "B", "B", "B", "B", "B", "B", "B", "B", "B", "B", "Ti", "Ti", "Ti", "Ti", "Ti", "Ti", "Ti", "Ti", "Ti", "Ti", "Ti", "Ti", "B", "B", "B", "B", "B", "B", "B", "B", "B", "B", "B", "B", "B", "B", "B", "B", "B", "B", "B", "B", "B", "B", "B", "B", "Ti", "Ti", "Ti", "Ti", "Ti", "Ti", "Ti", "Ti", "Ti", "Ti", "Ti", "Ti", "B", "B", "B", "B", "B", "B", "B", "B", "B", "B", "B", "B", "B", "B", "B", "B", "B", "B", "B", "B", "B", "B", "B", "B", "Sn", "Sn", "Sn", "Sn", "Sn", "Sn", "Sn", "Sn", "Sn", "Sn", "Sn", "Sn", "Sn", "Sn", "Sn", "Sn", "Sn", "Sn", "Sn", "Sn", "Sn", "Sn", "Sn", "Sn", "Sn", "Sn", "Sn", "Sn", "Sn", "Sn", "Sn", "Sn", "Sn", "Sn", "Sn", "Sn", "Sn", "Sn", "Sn", "Sn"], "positions_angstrom": [[-4.534, -13.088, 5.5], [-1.511, -13.088, 5.5], [-3.022, -10.47, 5.5], [-4.534, -7.853, 5.5], [-6.045, -10.47, 5.5], [-1.511, -7.853, 5.5], [-3.022, -5.235, 5.5], [-4.534, -2.617, 5.5], [-6.045, -5.235, 5.5], [-1.511, -2.617, 5.5], [-3.022, -15.705, 5.5], [-6.045, -15.705, 5.5], [-4.534, -11.343, 7.03], [-1.511, -11.343, 7.03], [-3.022, -8.725, 7.03], [-4.534, -6.108, 7.03], [-6.045, -8.725, 7.03], [-1.511, -6.108, 7.03], [-3.022, -3.49, 7.03], [-4.534, -0.872, 7.03], [-6.045, -3.49, 7.03], [-1.511, -0.872, 7.03], [-3.022, -13.96, 7.03], [-6.045, -13.96, 7.03], [-3.022, -12.215, 7.03], [-6.045, -12.215, 7.03], [-1.511, -9.598, 7.03], [-3.022, -6.98, 7.03], [-4.534, -9.598, 7.03], [-6.045, -6.98, 7.03], [-1.511, -4.363, 7.03], [-3.022, -1.745, 7.03], [-4.534, -4.363, 7.03], [-6.045, -1.745, 7.03], [-1.511, -14.833, 7.03], [-4.534, -14.833, 7.03], [-4.534, -13.088, 8.648], [-1.511, -13.088, 8.648], [-3.022, -10.47, 8.648], [-4.534, -7.853, 8.648], [0.0, -10.47, 8.648], [-1.511, -7.853, 8.648], [-3.022, -5.235, 8.648], [-4.534, -2.618, 8.648], [0.0, -5.235, 8.648], [-1.511, -2.618, 8.648], [-3.022, 0.0, 8.648], [0.0, 0.0, 8.648], [-4.533, -11.343, 10.259], [-1.511, -11.343, 10.259], [-3.022, -8.725, 10.26], [-4.534, -6.107, 10.26], [0.001, -8.725, 10.259], [-1.511, -6.107, 10.26], [-3.022, -3.49, 10.26], [-4.534, -0.872, 10.259], [0.001, -3.49, 10.26], [-1.511, -0.873, 10.259], [-3.022, -13.961, 10.258], [0.0, -13.961, 10.259], [-3.022, -12.215, 10.259], [0.0, -12.216, 10.259], [-1.511, -9.598, 10.259], [-3.022, -6.98, 10.259], [-4.533, -9.598, 10.259], [0.0, -6.98, 10.258], [-1.511, -4.363, 10.26], [-3.022, -1.745, 10.26], [-4.534, -4.362, 10.259], [0.0, -1.745, 10.26], [-1.511, -14.834, 10.26], [-4.534, -14.833, 10.26], [-4.53, -13.086, 11.879], [-1.509, -13.084, 11.88], [-3.025, -10.469, 11.881], [-4.532, -7.857, 11.882], [-0.001, -10.473, 11.88], [-1.507, -7.856, 11.88], [-3.025, -5.239, 11.879], [-4.532, -2.611, 11.88], [0.002, -5.235, 11.883], [-1.511, -2.621, 11.882], [-3.021, 0.002, 11.883], [-0.003, 0.004, 11.879], [-4.54, -11.342, 13.424], [-1.518, -11.339, 13.429], [-3.017, -8.721, 13.426], [-4.535, -6.108, 13.436], [0.005, -8.725, 13.426], [-1.511, -6.111, 13.426], [-3.025, -3.492, 13.438], [-4.539, -0.867, 13.436], [0.004, -3.494, 13.411], [-1.512, -0.876, 13.423], [-3.016, -13.96, 13.416], [0.003, -13.956, 13.415], [-3.017, -12.217, 13.422], [0.006, -12.221, 13.424], [-1.516, -9.599, 13.421], [-3.019, -6.985, 13.421], [-4.54, -9.6, 13.428], [0.006, -6.98, 13.415], [-1.517, -4.365, 13.434], [-3.019, -1.741, 13.418], [-4.533, -4.357, 13.426], [-0.001, -1.741, 13.443], [-1.512, -14.831, 13.436], [-4.535, -14.831, 13.425], [-8.847, -2.181, 15.773], [-7.795, -5.503, 15.769], [-8.636, -8.703, 15.815], [-8.463, -11.819, 15.791], [-7.808, -14.841, 15.838], [-5.823, -2.883, 15.746], [-4.769, -5.975, 15.836], [-5.59, -8.978, 15.813], [-5.473, -12.076, 15.796], [-4.783, -15.216, 15.795], [-5.285, -0.871, 18.714], [-5.298, -3.983, 18.725], [-5.331, -7.107, 18.709], [-5.327, -10.244, 18.725], [-5.331, -13.443, 18.73], [-8.323, -1.093, 18.715], [-8.304, -4.218, 18.713], [-8.363, -7.326, 18.722], [-8.347, -10.523, 18.721], [-8.348, -13.681, 18.713], [-8.327, -2.136, 21.582], [-8.327, -5.277, 21.582], [-8.327, -8.418, 21.582], [-8.327, -11.56, 21.582], [-8.327, -14.701, 21.582], [-5.305, -2.922, 21.582], [-5.305, -6.063, 21.582], [-5.305, -9.204, 21.582], [-5.305, -12.345, 21.582], [-5.305, -15.486, 21.582], [-5.305, -0.566, 24.515], [-5.305, -3.707, 24.515], [-5.305, -6.848, 24.515], [-5.305, -9.989, 24.515], [-5.305, -13.13, 24.515], [-8.327, -1.351, 24.515], [-8.327, -4.492, 24.515], [-8.327, -7.633, 24.515], [-8.327, -10.774, 24.515], [-8.327, -13.916, 24.515]]}, "work_of_adhesion_is_capped": "The calculated work to part is larger than the metal's own work of cohesion, so the work of adhesion is the latter. The work to part is the interface's, and a margin of under about 0.1 J/m² doesn't settle which would break first.", "run_times": ["search of a film's placings with PET-MAD (148 atoms): 88 s on 16 vCPUs (AMD EPYC).", "r²SCAN+rVV10 relaxation of a slab, 5 runs (40 to 148 atoms): 54 to 444 s each on 16 vCPUs (AMD EPYC)."]}